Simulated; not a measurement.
{"formula": "Rb2PbMgCl6", "space_group": "Fm-3m", "property": "relaxed structure and formation energy", "method": {"name": "r²SCAN+rVV10", "program": "dft"}, "notes": ["A learned potential took the relaxation's first steps, and DFT finished it. No distortion of lower symmetry was looked for, except any that an order of spins or orbitals brings, so the crystal may be unstable against one.", "The values with spin–orbit coupling rest on a further run, with no atom moved. All the others leave it out. In our tests on four compounds of Pb, formation energies lay 0.12 eV per atom below measured enthalpies on average without the coupling, and 0.03 below with it.", "The hull is built from a list of measured and predicted phases of these elements, in the same method. Most of those were relaxed by a learned potential and then loosely by DFT, which in a few left the potential's cell as it was.", "Without spin–orbit coupling, which lowers free atoms of Tl, Pb, Bi and Po, the cohesive energy is too high.", "The formation energy is relative to bcc Rb, fcc Pb, hcp Mg and Cl₂ molecules.", "Our list of phases has no other structure of this formula, so none was compared.", "Without spin–orbit coupling, the gap in r²SCAN+rVV10 of a halide of Tl or Pb is typically about 10% too narrow.", "With spin–orbit coupling a gap in r²SCAN+rVV10 is usually too narrow, so it needn't be nearer the real one than the gap without."], "structure": {"cell": {"a": 10.564}, "sites": [["Rb", "8c", 0.25, 0.25, 0.25], ["Pb", "4a", 0, 0, 0], ["Mg", "4b", 0.5, 0.5, 0.5], ["Cl", "24e", 0.2658, 0, 0]], "relaxed_in": "r²SCAN+rVV10", "before_relaxation": {"source": "a calculated one from the Alexandria database", "space_group": "Fm-3m", "cell": {"a": 10.75}, "sites": [["Rb", "8c", 0.25, 0.25, 0.25], ["Pb", "4a", 0, 0, 0], ["Mg", "4b", 0.5, 0.5, 0.5], ["Cl", "24e", 0.2657, 0, 0]]}}, "values": {"formation_energy_eV_per_atom": -2.018, "energy_above_hull_meV_per_atom": 47, "cohesive_energy_eV_per_atom": 3.46, "band_gap_eV": 4.33, "gap_is_direct": false, "least_direct_gap_eV": 4.64, "density_g_per_cm3": 3.47, "volume_Å3_per_atom": 29.47, "magnetic_order": "none", "formation_energy_with_spin_orbit_eV_per_atom": -1.987, "band_gap_with_spin_orbit_eV": 3.73, "least_direct_gap_with_spin_orbit_eV": 4.14, "dimensions_of_bonding": 3, "is_polar": false, "nearest_neighbours_Å": {"Mg–Cl": 2.47, "Pb–Cl": 2.81, "Rb–Cl": 3.74}, "neighbours": {"Rb": "12 Cl at 3.74 Å [RbCl₁₂ cuboctahedron]", "Pb": "6 Cl at 2.81 Å [PbCl₆ octahedron]", "Mg": "6 Cl at 2.47 Å [MgCl₆ octahedron]", "Cl": "1 Mg at 2.47 Å, 1 Pb at 2.81 Å and 4 Rb at 3.74 Å"}, "lowest_mixture_of_other_formulas": [{"formula": "Rb3Mg2Cl7", "space_group": "I4/mmm", "share_of_atoms": 0.6, "formation_energy_eV_per_atom": -2.31, "structure_is_from": "Alexandria"}, {"formula": "RbPb2Cl5", "space_group": "P2_1/c", "share_of_atoms": 0.4, "formation_energy_eV_per_atom": -1.698, "structure_is_by_analogy": true}], "energy_above_that_mixture_meV_per_atom": 47}, "notes_on_the_results": {"notes": ["Through its 6 Cl, Pb shares corners with 6 Mg. Through its 6 Cl, Mg shares corners with 6 Pb. That count leaves out Rb.", "No moments survive from a start with parallel spins.", "The band gap is indirect, from W to L. The least direct gap lies at L."], "on_the_method": {"known_error": "On compounds with a large volume per atom in our tests, it missed measured formation enthalpies by 0.06 eV per atom and volumes by 1.7% on average. Its competing phases and elements may have used any of our builds. Put on one zero, their energies agreed within 0.13 meV per atom in nine of ten, but about one magnetic run in fifty ended in another state."}}, "run_times": {"relaxation_and_ground_state": ["The learned potential PET-MAD, first guess at the structure, which DFT may not use (10 atoms): 6 s on 4 vCPUs (AMD EPYC).", "r²SCAN+rVV10 single point, 2 runs (10 atoms, 3×3×3 k-mesh): 8 s and 9 s (spin-polarised) on 4 vCPUs (Intel Xeon).", "r²SCAN+rVV10 relaxation (10 atoms, 3×3×3 k-mesh, 5 steps): 11 s on 4 vCPUs (Intel Xeon).", "r²SCAN+rVV10 relaxation (10 atoms, 5×5×5 k-mesh, 2 steps): 4 s on 16 vCPUs (Intel Xeon).", "r²SCAN+rVV10 single point with band energies, 2 runs (10 atoms, 3×3×3 k-mesh): 9 s (bands at 13 k-points) and 14 s (bands at 22 k-points) on 4 vCPUs (Intel Xeon).", "r²SCAN+rVV10+SOC single point with band energies, 2 runs (10 atoms, 3×3×3 k-mesh): 6 s (bands at 9 k-points) and 7 s (with a search for the band edges over many further k-points) on 16 vCPUs (Intel Xeon).", "Together these used 8.3 vCPU-minutes."]}}